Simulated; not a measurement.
{"formula": "Pb0.756Ge0.244Se", "space_group": "Fm-3m", "property": "random alloy", "of": {"alloy": "Pb1-xGexSe", "x": 0.244}, "method": {"name": "r²SCAN+rVV10 on a special quasirandom cell of 90 atoms, at 0 K and without the entropy of mixing; the gap is HSE06's without spin–orbit coupling, self-consistent on one k-point, plus what a dense mesh adds in the end members, and with degenerate band edges averaged", "program": "The DFT code, and icet 4.0 for the arrangement", "known_error": "In our tests on 56 compounds of Tl, Pb or Bi, HSE06 without spin–orbit coupling missed the measured gap by 0.5 eV on average, and was usually too wide."}, "notes": ["The distances are means over each shared site's 6 nearest atoms in the structure that is given, and leave out any bond that the cell has formed since.", "The formation energy is relative to diamond Ge, fcc Pb and trigonal Se."], "caution": "Some of these results are doubtful; see the notes after them.", "values": {"band_gap_eV": 1.0, "band_gap_with_spin_orbit_eV": null, "gap_type": "direct", "valence_top_at": "L", "conduction_bottom_at": "L", "bowing_at_this_x_eV": null, "end_members_gaps_in_this_structure_eV": {"PbSe": 0.72}, "mixing_energy_meV_per_atom": 17.1, "interaction_parameter_eV_per_shared_site": 0.186, "formation_energy_eV_per_atom": -0.529, "density_g_per_cm3": 7.55, "volume_Å3_per_atom": 27.85, "volume_above_vegards_law_percent": 2.9, "mean_lengths_of_the_given_structures_bonds_Å": {"Pb–Se": 3.07, "Ge–Se": 2.95}}, "structure": {"cell": {"a": 6.063}, "sites": [[{"Pb": 0.756, "Ge": 0.244}, "4a", 0, 0, 0], ["Se", "4b", 0.5, 0.5, 0.5]], "relaxed_in": "r²SCAN+rVV10", "starting_structure": "one between the relaxed PbSe and GeSe, both begun in the structure of PbSe, which is a measured one from the Crystallography Open Database"}, "ground_state": {"method": "r²SCAN+rVV10", "program": "dft", "energy_above_hull_meV_per_atom": 37}, "notes_on_the_results": {"notes": ["The cell didn't keep the structure that is given, since the atoms of one kind of site moved 0.10 Å together, so its values are those of a distorted form.", "The gap with spin–orbit coupling has no value, since the coupling may have inverted r²SCAN+rVV10's bands, whose gap is 0.81 eV without it. Taken as it stands, the coupling's change of −0.34 eV would give 0.66 eV.", "The bowing has no value, since GeSe has no gap in this structure.", "By a learned potential, GeSe would distort in this structure and gain 25 meV per atom. Its energy and volume leave that out, while the alloy's cell was free to distort, so the mixing energy may be too low, and the departure from Vegard's law may be the distortion's.", "Among measured and predicted phases the hull is of PbSe (Fm-3m), Pb2Ge2Se5 (P2_1/c) and Ge, and lies 20 meV per atom below the end members in this structure, from which the mixing energy is taken.", "The structure is the supercell's average, in PbSe's symmetry, and the atoms lie up to 0.41 Å from its sites. A learned potential took the relaxation's first steps, and DFT finished it."]}, "run_times": {"this_property": ["r²SCAN+rVV10 single point, 4 runs (2 atoms): from 3 s (6×6×6 k-mesh, spin-polarised) to 8 s (360 k-points) on 4 vCPUs (AMD EPYC), summing to 17 s.", "r²SCAN+rVV10 relaxation (2 atoms, 7×7×7 k-mesh, 4 steps): 10 s on 4 vCPUs (AMD EPYC 7R43).", "r²SCAN+rVV10 single point with band energies, 2 runs (2 atoms, 7×7×7 k-mesh): 3 s (bands at 73 k-points) and 3 s (bands at 3 k-points) on 4 vCPUs (Intel Xeon 6975P-C).", "r²SCAN+rVV10+SOC single point with band energies (2 atoms, 6×6×6 k-mesh, bands at 6 k-points): 4 s on 4 vCPUs (AMD EPYC 9R45).", "r²SCAN+rVV10+SOC single point with density of states (2 atoms, 13×13×13 k-mesh): 9 s on 4 vCPUs (AMD EPYC).", "The learned potential PET-MAD, first guess at the structure, which DFT may not use (2 atoms): 14 s on 4 vCPUs (Intel Xeon).", "r²SCAN+rVV10 single point, 3 runs (2 atoms): from 4 s (1,024 k-points) to 7 s (360 k-points) on 4 vCPUs (AMD EPYC), summing to 17 s.", "r²SCAN+rVV10 relaxation, 2 runs (2 atoms, 4 steps): 10 s (2,000 k-points) and 11 s (17×17×17 k-mesh) on 4 vCPUs (AMD EPYC).", "r²SCAN+rVV10 relaxation (90 atoms, 2×2×2 k-mesh, 9 steps): 5.2 min on 16 vCPUs (AMD EPYC).", "r²SCAN+rVV10 single point with band energies, 7 runs (2 atoms): from 5 s (8×8×8 k-mesh, bands at 110 k-points) to 7 s (8×8×8 k-mesh, bands at 519 k-points) on 4 vCPUs (AMD EPYC), summing to 39 s.", "r²SCAN+rVV10 single point with band energies (90 atoms, 1 k-point, bands at 4 k-points): 38 s on 16 vCPUs (AMD EPYC).", "The learned potential PET-MAD, relaxations of the shaken end members, with the choice of their supercell (90 atoms): 2.1 min on 4 vCPUs (AMD EPYC).", "HSE06 single point with band energies, 3 runs (2 atoms, bands at 2 k-points): from 7 s (6×6×6 k-mesh) to 10 s (45 k-points) on 16 vCPUs (AMD EPYC), summing to 25 s.", "icet and the learned potential PET-MAD, search for a special quasirandom structure, and its relaxation to start DFT from (90 atoms): 2.4 min on 4 vCPUs (AMD EPYC).", "r²SCAN+rVV10+SOC single point with band energies (2 atoms, 45 k-points, bands at 2 k-points): 9 s on 4 vCPUs (AMD EPYC).", "r²SCAN+rVV10+SOC single point with band energies (90 atoms, 1 k-point, bands at 1 k-point): 2.3 min on 16 vCPUs (AMD EPYC).", "HSE06 single point with unfolded bands (90 atoms, 1 k-point, bands at 1 k-point): 31 min on 32 vCPUs (AMD EPYC).", "Together these used 19 vCPU-hours.", "Of these, the runs added for a random alloy's supercell (methods run: r²SCAN+rVV10, a learned potential, HSE06, r²SCAN+rVV10+SOC) used 19 vCPU-hours.", "A calculation may also rest on runs that weren't added for it.", "Its runs, timed or not, include those on its pure end members."]}}